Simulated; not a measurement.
{"material": "AlN with Zn on 25% of the cation sites and Si on 25% of the cation sites, stress-free", "series": ["AlN with 12 X on cation sites and 12 Si on cation sites, in a cell of 48 formula units, stress-free: the element X changes", "AlN with 12 Zn on cation sites and 12 X on cation sites, in a cell of 48 formula units, stress-free: the element X changes", "AlN with n Zn on cation sites and n Si on cation sites, in a cell of 48 formula units, stress-free: the number n changes"], "method": "Plane-wave PAW DFT in our DFT code, with static nuclei, in a neutral periodic cell of 48 formula units, Al24Zn12Si12N48. Structures were searched with the learned potential PET-MAD, which also proposed the steps, and relaxed on r²SCAN+rVV10's forces at the k-point (¼, ¼, ¼). Values in r²SCAN, PBEsol and LDA are each relaxed again in that functional, on its own lattice, and HSE06's are single points on the r²SCAN+rVV10 structures. Energies, gaps and charges are taken on four k-points that include Γ, after a search for lower electronic states, which also tries spin in the main method, and in the others if the gap is narrow. A gap is between the last filled and the first empty level there, a defect's included. The smooth cutoff is centred at 570 eV, or 510 eV in HSE06. The cell's size and c/a are free, and it keeps its hexagonal or cubic shape. The cations are in one fixed quasi-random arrangement. Coordinations are Hoppe's effective ones, with their weighted bond lengths. The layered structure is the wurtzite's own cell, relaxed with each column's mean buckling held at zero, so it needn't be a minimum. Rock salt and zinc blende have a quasi-random arrangement of their own. Two cells' levels are lined up by the mean electrostatic potential at their N atoms. There is no vibrational, surface or interface energy.", "known_errors": ["The checks against measurements give mean differences, for r²SCAN+rVV10 unless another method is named. Our marks were set beforehand. A value's is in brackets, and changes between compositions or stresses have to be within 50% of their size, with 80% going the right way.", "The lattice constant a, against AlScN and GaScN films: 0.8% off on 13 values (mark 1%); the changes are 31% off; 9 of 9 go the right way. This met our marks.", "The ratio c/a, against AlScN, AlBN, GaScN and ZnMgO films: 0.9% off on 20 values (mark 1.5%); the changes are 33% off; 12 of 12 go the right way. This met our marks.", "The HSE06 gap, against AlScN, AlBN, AlYN and ZnMgO films: 12% off on 13 values (mark 10%); the changes are 39% off; 7 of 8 go the right way. This missed our marks.", "The dopant's share past which rock salt is lower than wurtzite, against where it first appears in films: 33% off on 4 values (mark 25%). This missed our marks. It's 49% against 35 to 40% in AlScN, 37% against 58% in ZnMgO, and 19% against 30% in AlCrN.", "Other dopants weren't checked, nor the effects of vacancies or strain.", "VASP's r²SCAN+rVV10 differs by 1% on 7 energies (of 339 meV per formula unit on average).", "In undoped crystals, on 33 energies (of 350 meV per formula unit on average), the differences from the RPA are 3% for r²SCAN+rVV10, 5% for r²SCAN, 9% for PBEsol, 6% for LDA and 4% for HSE06.", "A doped cell's stress-free phases are searched twice, the second time harder. So a lower form may remain.", "Another quasi-random arrangement of the dopants changed 36 energies between phases by 5% on average, and 27 meV per formula unit at most."], "energy_over_the_wurtzite_phase_meV_per_formula_unit": {"layered hexagonal (held flat)": {"r²SCAN+rVV10": 392.8, "r²SCAN": 402.4, "PBEsol": 349.8, "LDA": 354.9, "HSE06": 388.4, "methods_agree_on_the_sign": "yes"}, "rock salt": {"r²SCAN+rVV10": 568.3, "r²SCAN": 612.1, "PBEsol": 468.9, "LDA": 466.7, "HSE06": 563.5, "methods_agree_on_the_sign": "yes"}, "zinc blende": {"r²SCAN+rVV10": 13.2, "r²SCAN": 14.1, "PBEsol": 9.1, "LDA": 7.5, "HSE06": 19.5, "methods_agree_on_the_sign": "yes"}}, "lowest_of_these": {"r²SCAN+rVV10": "wurtzite", "r²SCAN": "wurtzite", "PBEsol": "wurtzite", "LDA": "wurtzite", "HSE06": "wurtzite"}, "changes": {"from": "AlN, stress-free", "the layered hexagonal (held flat) phase's energy over the wurtzite phase's, in meV per formula unit": {"r²SCAN+rVV10": 175.4, "r²SCAN": 175.0, "PBEsol": 165.1, "LDA": 173.7, "HSE06": 172.5, "methods_agree_on_the_sign": "yes"}, "the rock salt phase's energy over the wurtzite phase's, in meV per formula unit": {"r²SCAN+rVV10": 267.4, "r²SCAN": 269.9, "PBEsol": 260.2, "LDA": 272.7, "HSE06": 273.1, "methods_agree_on_the_sign": "yes"}, "the zinc blende phase's energy over the wurtzite phase's, in meV per formula unit": {"r²SCAN+rVV10": -34.7, "r²SCAN": -34.2, "PBEsol": -35.4, "LDA": -37.6, "HSE06": -32.8, "methods_agree_on_the_sign": "yes"}, "the wurtzite phase's gap, in eV": {"r²SCAN+rVV10": -2.15, "r²SCAN": -2.15, "PBEsol": -1.91, "LDA": -1.98, "HSE06": -1.99, "methods_agree_on_the_sign": "yes"}, "the wurtzite phase's last filled and first empty levels, in eV": {"HSE06": [1.81, -0.18]}}, "phases": {"wurtzite": {"search": "PET-MAD relaxed 51 starts, of which 51 kept this phase, and r²SCAN+rVV10 refined 2.", "r²SCAN+rVV10": {"a_A": 3.095, "c_A": 5.005, "c_over_a": 1.617, "mean_u": 0.378, "least_and_most_buckling_of_a_column_A": [0.5, 0.77], "volume_per_cation_site_A3": 20.76, "by_element": {"Al": {"coordination": 3.9, "bond_A": 1.881, "bader_charge_e": 2.5}, "Zn": {"coordination": 3.9, "bond_A": 2.007, "bader_charge_e": 1.12}, "Si": {"coordination": 3.8, "bond_A": 1.758, "bader_charge_e": 3.15}, "N": {"coordination": 3.6, "bond_A": 1.855, "bader_charge_e": -2.32}}}, "r²SCAN": {"a_A": 3.1, "c_A": 5.012}, "PBEsol": {"a_A": 3.101, "c_A": 5.015}, "LDA": {"a_A": 3.074, "c_A": 4.975}, "gap_eV": {"r²SCAN+rVV10": 2.74, "r²SCAN": 2.75, "PBEsol": 2.2, "LDA": 2.44, "HSE06": 3.64}}, "layered hexagonal (held flat)": {"r²SCAN+rVV10": {"a_A": 3.268, "c_A": 4.266, "c_over_a": 1.306, "mean_u": 0.5, "least_and_most_buckling_of_a_column_A": [0.0, 0.0], "volume_per_cation_site_A3": 19.73, "by_element": {"Al": {"coordination": 4.3, "bond_A": 1.929, "bader_charge_e": 2.52}, "Zn": {"coordination": 4.4, "bond_A": 2.053, "bader_charge_e": 1.16}, "Si": {"coordination": 3.9, "bond_A": 1.8, "bader_charge_e": 3.14}, "N": {"coordination": 3.9, "bond_A": 1.901, "bader_charge_e": -2.34}}}, "r²SCAN": {"a_A": 3.271, "c_A": 4.278}, "PBEsol": {"a_A": 3.279, "c_A": 4.265}, "LDA": {"a_A": 3.252, "c_A": 4.225}, "gap_eV": {"r²SCAN+rVV10": 2.13, "r²SCAN": 2.16, "PBEsol": 1.53, "LDA": 1.53, "HSE06": 2.93}, "last_filled_and_first_empty_levels'_shifts_from_the_wurtzite_phase_eV": {"HSE06": [0.46, -0.25]}}, "rock salt": {"search": "PET-MAD relaxed 51 starts, of which 51 kept this phase, and r²SCAN+rVV10 refined 2.", "r²SCAN+rVV10": {"a_A": 4.07, "volume_per_cation_site_A3": 16.86, "by_element": {"Al": {"coordination": 5.8, "bond_A": 2.024, "bader_charge_e": 2.54}, "Si": {"coordination": 5.5, "bond_A": 1.913, "bader_charge_e": 3.13}, "Zn": {"coordination": 5.8, "bond_A": 2.133, "bader_charge_e": 1.22}, "N": {"coordination": 5.5, "bond_A": 2.006, "bader_charge_e": -2.35}}}, "r²SCAN": {"a_A": 4.077}, "PBEsol": {"a_A": 4.077}, "LDA": {"a_A": 4.042}, "gap_eV": {"r²SCAN+rVV10": 2.96, "r²SCAN": 2.97, "PBEsol": 2.26, "LDA": 2.33, "HSE06": 3.85}, "last_filled_and_first_empty_levels'_shifts_from_the_wurtzite_phase_eV": {"HSE06": [-0.19, 0.02]}}, "zinc blende": {"search": "PET-MAD relaxed 51 starts, of which 51 kept this phase, and r²SCAN+rVV10 refined 2.", "r²SCAN+rVV10": {"a_A": 4.361, "volume_per_cation_site_A3": 20.73, "by_element": {"Al": {"coordination": 3.9, "bond_A": 1.879, "bader_charge_e": 2.5}, "Si": {"coordination": 3.9, "bond_A": 1.764, "bader_charge_e": 3.14}, "Zn": {"coordination": 3.9, "bond_A": 1.999, "bader_charge_e": 1.1}, "N": {"coordination": 3.6, "bond_A": 1.856, "bader_charge_e": -2.31}}}, "r²SCAN": {"a_A": 4.368}, "PBEsol": {"a_A": 4.368}, "LDA": {"a_A": 4.332}, "gap_eV": {"r²SCAN+rVV10": 2.48, "r²SCAN": 2.53, "PBEsol": 1.96, "LDA": 1.97, "HSE06": 3.22}, "last_filled_and_first_empty_levels'_shifts_from_the_wurtzite_phase_eV": {"HSE06": [-0.05, -0.47]}}}, "r²SCAN+rVV10_structure_of_the_wurtzite_phase": {"cell_A": [[9.286, 0.0, 0.0], [0.0, 10.723, 0.0], [0.0, 0.0, 10.009]], "fractional_positions": {"Al": "0.9983 0.9952 0.9977; 0.1695 0.2485 0.9991; 0.0005 0.9999 0.5022; 0.1692 0.2492 0.5039; 0.0000 0.1665 0.7481; 0.1649 0.4160 0.7461; 0.9966 0.6664 0.2462; 0.0042 0.5020 0.5031; 0.0019 0.6671 0.7497; 0.3289 0.1633 0.2468; 0.4979 0.4169 0.2499; 0.4948 0.2491 0.5005; 0.5007 0.9231 0.2504; 0.5012 0.9145 0.7504; 0.8354 0.2502 0.9984; 0.6663 0.9998 0.4993; 0.8364 0.2486 0.5007; 0.6661 0.1683 0.7503; 0.8339 0.4178 0.7479; 0.6661 0.4994 0.9997; 0.8302 0.9216 0.2542; 0.6640 0.4994 0.5025; 0.8352 0.7560 0.4998; 0.6658 0.6683 0.7481", "Zn": "0.0064 0.1611 0.2512; 0.1687 0.4135 0.2511; 0.1640 0.9212 0.2484; 0.1682 0.9141 0.7524; 0.3340 0.9972 0.9977; 0.3294 0.0023 0.5049; 0.3385 0.1669 0.7511; 0.5035 0.4127 0.7532; 0.3315 0.4969 0.0004; 0.3343 0.6686 0.7478; 0.6675 0.0007 0.9995; 0.8294 0.7535 0.9981", "Si": "0.0017 0.4978 0.9983; 0.1720 0.7468 0.0027; 0.1590 0.7536 0.5025; 0.5029 0.2502 0.0008; 0.4971 0.7477 0.9944; 0.3333 0.6622 0.2466; 0.3320 0.4952 0.5052; 0.5016 0.7544 0.4986; 0.6658 0.1704 0.2506; 0.8308 0.4186 0.2489; 0.6654 0.6673 0.2516; 0.8349 0.9204 0.7490", "N": "0.9842 0.9912 0.1797; 0.1738 0.2484 0.1812; 0.0010 0.1672 0.4505; 0.1743 0.4259 0.4511; 0.9820 0.0005 0.6890; 0.1574 0.2541 0.6892; 0.9996 0.1653 0.9388; 0.1484 0.4175 0.9384; 0.9778 0.4997 0.1784; 0.1755 0.7274 0.1819; 0.0053 0.6685 0.4364; 0.1547 0.9010 0.4467; 0.9960 0.5026 0.6887; 0.1569 0.7391 0.6700; 0.0194 0.6553 0.9452; 0.1547 0.8957 0.9528; 0.3429 0.0001 0.1972; 0.5113 0.2489 0.1876; 0.3329 0.1777 0.4318; 0.4919 0.4249 0.4405; 0.3432 0.9928 0.6974; 0.5151 0.2461 0.6775; 0.3470 0.1812 0.9529; 0.5103 0.4056 0.9581; 0.3458 0.5125 0.2025; 0.5021 0.7406 0.1868; 0.3346 0.6704 0.4346; 0.5128 0.9005 0.4349; 0.3288 0.4962 0.6753; 0.5121 0.7512 0.6685; 0.3342 0.6797 0.9502; 0.5070 0.8944 0.9372; 0.6670 0.0144 0.2038; 0.8105 0.2661 0.1907; 0.6665 0.1707 0.4274; 0.8346 0.4211 0.4261; 0.6761 0.9963 0.6906; 0.8320 0.2531 0.6894; 0.6611 0.1812 0.9404; 0.8416 0.4259 0.9422; 0.6735 0.5080 0.1994; 0.8177 0.7468 0.2049; 0.6556 0.6685 0.4306; 0.8320 0.9181 0.4413; 0.6811 0.5095 0.6837; 0.8338 0.7592 0.6922; 0.6447 0.6614 0.9384; 0.8389 0.9188 0.9198"}}, "run_times": ["one phase's search with PET-MAD, and its r²SCAN+rVV10 relaxations in our DFT code (96 atoms): 139 s on 4 vCPUs (AMD EPYC).", "one phase's search with PET-MAD, and its r²SCAN+rVV10 relaxations in our DFT code, 5 runs (96 atoms): 143 to 308 s each on 8 vCPUs (AMD EPYC).", "one route's r²SCAN+rVV10 relaxations and elastic bands in our DFT code, with starts and steps from PET-MAD (96 atoms): 821 s on 8 vCPUs (AMD EPYC).", "r²SCAN+rVV10 single points in our DFT code, with a search for lower electronic states and Bader charges (96 atoms): 258 s on 16 vCPUs (AMD EPYC).", "the phases, bands and saddle relaxed again in r²SCAN, in our DFT code, with steps from PET-MAD (96 atoms): 469 s on 8 vCPUs (AMD EPYC).", "r²SCAN single points in our DFT code, with a search for lower electronic states (96 atoms): 63 s on 16 vCPUs (AMD EPYC).", "the phases, bands and saddle relaxed again in PBEsol, in our DFT code, with steps from PET-MAD (96 atoms): 608 s on 8 vCPUs (AMD EPYC).", "PBEsol single points in our DFT code, with a search for lower electronic states (96 atoms): 49 s on 16 vCPUs (AMD EPYC).", "the phases, bands and saddle relaxed again in LDA, in our DFT code, with steps from PET-MAD (96 atoms): 457 s on 8 vCPUs (AMD EPYC).", "LDA single points in our DFT code, with a search for lower electronic states (96 atoms): 43 s on 16 vCPUs (AMD EPYC).", "HSE06 single points in our DFT code, with a search for lower electronic states (96 atoms): 46 s on one H200."]}